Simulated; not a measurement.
{"property": "capture of carriers at a defect's level", "host": "silicon", "formula": "Si", "space_group": "Fd-3m", "defect": "Bi on a site of Si next to an interstitial Ni", "symbol": "Bi_Si–Ni_i", "level": "(+1/0)", "series": ["Capture at the levels of Bi_Si–Ni_i in silicon", "Capture at the (+1/0) level of Bi_Si in silicon, alone and with a neighbouring defect", "Capture at the (+1/0) level of Ni_i in silicon, alone and with a neighbouring defect"], "method": "Every value is calculated by DFT, and not measured, in our plane-wave PAW DFT code. Each is under its method's name: the screened hybrid HSE06; DD-r²SCAN, which is r²SCAN with a share of 1/ε∞ = 0.089 of unscreened exact exchange; the middle-range hybrid HISS; or plain r²SCAN, whose gap is too narrow. The cell has 216 sites, on r²SCAN's lattice, with a shifted 2×2×2 k-mesh and smooth cutoffs centred on 360 eV (HSE06 and HISS) and 480 eV (DD-r²SCAN and r²SCAN). Each charge's start came from a search of many sites, shapes and spins in r²SCAN and HSE06, on an earlier build. HSE06 relaxed those starts. To find two states that a downhill path joins, one charge's structure is then given the other charge and relaxed. Each method relaxed both states at those spins, and followed each along the line through the minima, with closed shells kept unpolarised. Lower electronic states were searched for at both minima's structures, and not at the other points. The points take a looser SCF tolerance than the default, which moved a test's energy by under 0.2 meV. Where the carrier leaves its orbital on the defect, the difference of the two curves is extended as a straight line. Levels have Kumagai and Oba's correction (Phys. Rev. B 89, 195205), and count from that method's own band edges. Cross-sections follow Alkauskas, Yan and Van de Walle (Phys. Rev. B 90, 075202), on each method's anharmonic curves. All take HSE06's electron–phonon coupling with the bands within 26 meV of the edge, uncorrected for the cell's charge, and a point charge's Sommerfeld factor at HSE06's harmonic mean mass. That analysis is by our own code. There is no spin–orbit coupling, dispersion term, vibrational entropy or narrowing of the gap by vibrations.", "lab_check": {"result": "This kind missed most of the marks that were set before it was compared with measurements. Only its levels passed. The figures are HSE06's, mostly for Si, Ge and GaN, and no gate oxide or silicon nitride was checked.", "levels": "Passed in HSE06 and DD-r²SCAN, and missed in the other two. 55 of 57 were found, and missed by 0.13 eV on average (10% of the gap), and by up to 0.67. DD-r²SCAN's missed by 0.13, HISS's by 0.18 and r²SCAN's by 0.28. Differences within a host missed by 0.14 eV, which is 90% of their mean size, though those over 0.2 eV had the right sign in 93% of pairs. The only three in oxides (Ga₂O₃ and ZnO) were all about 0.4 eV too shallow (34 to 71% of their depth). HSE06's gaps of GaN and AlN are 8% too narrow, and the other hybrids' 5 to 16% too wide. Oxides' gaps may be further off.", "relaxation_energies": "Missed. 20 were too large by 0.17 eV on average (53% of the measured mean), as an offset and not a factor, and the other hybrids' were larger still. In GaN about 0.07 eV of that comes from how the measured ones are defined. Changes within a host were good to 28%, and those over 0.1 eV had the right sign in 96% of pairs. Ten phonon energies were 37% too low, largely as they leave out the ions beyond the cell.", "light": "Missed. All 16 energies were too low, by 0.45 eV on average (17%; DD-r²SCAN's missed by 12% and HISS's by 11%) and by up to 1.3 in ZnO, though changes over 0.2 eV within a host all had the right sign. Ten widths in GaN were within 11% on average, but their order was unreliable.", "cross_sections": "Missed badly. 30 of 44 got a value. The 16 that release under three times their relaxation energy were off by a median factor of 10, and by up to 10⁵. The other 14 were off by a median factor of about 6,000, and by up to 10¹⁰ or more, nearly all too low, as were all 7 at attractive centres.", "barriers": "Missed. The cross-sections' own had a value for only 11, which missed by 0.02 eV on average, or as much as their size. Of the 16 classical barriers on the curves, 8 were under 0.1 eV, and the rest were 0.12 to 2.3 eV. So a high barrier or a small cross-section here doesn't show that the real capture is slow."}, "known_error": "A random sample, of 69 levels of 25 defects, was repeated in HSE06 in a cell about twice as large, at one k-point. In gaps over 2 eV the levels moved by 0.3% of the gap on average, the relaxation energies by 1.5% of their mean and the barriers by 5% of theirs. In narrower gaps those were 1.3%, 7% and 27%, the last mostly in a few cases. Cross-sections typically moved under twofold, but at worst by over 10⁵ (in Ge). By the later, fuller set of those repeats, about one in nine distances between the minima, and one in seven Huang–Rhys factors, moved by 10% or more. Searching 26 crossings in all coordinates changed their barriers by about 20% of their mean, and lowered 5 by over 0.1 eV. In a small cell, VASP's HSE06 repeated 172 sums of the two relaxation energies to 0.3% of their mean in the wider gaps, and to 0.5% in the narrower. In one more it ended in another electronic state, and was 55% higher. A barrier that rests on an extended curve is rough. Searching 61 defects again, with three times the random moves, found a lower state at 7 of their 183 stable charges (4%).", "definitions": "Q is the mass-weighted distance along the straight line from the higher charge's minimum (x = 0) to the lower's (x = 1). A charge's relaxation energy is its energy at the other's structure above its own minimum. Its phonon energy is from the cell's curvature along Q about that minimum, and its Huang–Rhys factor counts the phonons in its relaxation. A barrier on the curves is the least classical energy at which the two states meet, with the carrier at its band's edge. Tunnelling or a crossing off the line can make a real activation energy far lower, and a repulsive centre's field adds to it. Marcus's is (released − λ)²/4λ, for the mean relaxation energy λ, where the two are within twofold. A capture is inverted if it releases more than the final charge's relaxation energy. Light's energies are vertical ones, between the level and that band's edge. They're given where they lie in the gap and both charges keep the carrier on the defect, and don't show that it glows. A width is at half height, for a Gaussian. It takes one vibration along the line for all those in the cell, and so is narrower than they would give wherever soft and stiff ones both take part. A cross-section is for direct capture by many phonons alone, into one final structure, and is the coefficient over √(3kT/m), with the density-of-states mass. It leaves out capture through excited or hydrogen-like states, other vibrations, Auger capture and light, so a real one can be far larger. The carrier is taken to be in its band, though many oxides trap holes by themselves. A host's atom between the sites, with an empty site beside it, has sometimes just swung aside by about 1 Å, with its bonds whole. A small v is a vacancy.", "notes_with_values_in_HSE06_unless_they_name_another_method": ["Some of these results are doubtful; see the notes after them."], "band_gap_eV": {"HSE06": 1.14, "DD-r²SCAN": 1.15, "HISS": 1.42, "r²SCAN": 0.77}, "level_above_valence_band_eV": {"HSE06": 1.05, "DD-r²SCAN": 0.99, "HISS": 1.35, "r²SCAN": 0.69}, "distance_between_the_minima_u½Å": {"HSE06": 0.51, "DD-r²SCAN": 0.57, "HISS": 0.46, "r²SCAN": 0.51}, "longest_move_of_an_atom_Å": {"HSE06": 0.05, "DD-r²SCAN": 0.05, "HISS": 0.04, "r²SCAN": 0.04}, "states": [{"charge": 1, "net_spin_μB": 0, "structure_in_HSE06": "One Ni lies between the sites, with 5 Si at 2.25 to 2.39 Å and 1 Bi at 2.63 Å. One Bi lies on a 4-fold site of Si, with 4 Si at 2.60 to 2.68 Å and 1 Ni at 2.63 Å. Those two atoms are 2.63 Å apart.", "relaxation_energy_eV": {"HSE06": 0.02, "DD-r²SCAN": 0.03, "HISS": 0.02, "r²SCAN": 0.02}, "phonon_energy_meV": {"HSE06": 27, "DD-r²SCAN": 26, "HISS": 29, "r²SCAN": 25}, "Huang_Rhys_factor": {"HSE06": 0.82, "DD-r²SCAN": 0.98, "HISS": 0.72, "r²SCAN": 0.75}}, {"charge": 0, "net_spin_μB": 1, "structure_in_HSE06": "One Ni lies between the sites, with 5 Si at 2.24 to 2.39 Å and 1 Bi at 2.66 Å. One Bi lies on a 4-fold site of Si, with 4 Si at 2.63 to 2.69 Å and 1 Ni at 2.66 Å. Those two atoms are 2.66 Å apart.", "relaxation_energy_eV": {"HSE06": 0.02, "DD-r²SCAN": 0.02, "HISS": 0.02, "r²SCAN": 0.02}, "phonon_energy_meV": {"HSE06": 24, "DD-r²SCAN": 23, "HISS": 26, "r²SCAN": 23}, "Huang_Rhys_factor": {"HSE06": 0.76, "DD-r²SCAN": 0.92, "HISS": 0.67, "r²SCAN": 0.71}}], "electron_capture": {"reaction": "Bi_Si–Ni_i(+1) + e⁻ → Bi_Si–Ni_i(0)", "centre": "attractive", "energy_released_eV": {"HSE06": 0.09, "DD-r²SCAN": 0.16, "HISS": 0.07, "r²SCAN": 0.08}, "barrier_rests_on_an_extended_curve_in": "DD-r²SCAN", "barrier_on_the_curves_eV": {"HSE06": 0.12, "DD-r²SCAN": "0.3 to 0.6, by where the extension begins", "HISS": 0.07, "r²SCAN": 0.12}, "Marcus's_barrier_eV": {"HSE06": 0.05, "DD-r²SCAN": 0.2, "HISS": 0.03, "r²SCAN": 0.06}, "emitted_light_eV": {"HSE06": 0.07, "DD-r²SCAN": 0.14, "HISS": 0.05, "r²SCAN": 0.07}, "its_width_at_0_K_eV": {"HSE06": 0.05, "DD-r²SCAN": 0.05, "r²SCAN": 0.04}, "absorbed_light_that_frees_the_carrier_eV": {"HSE06": 0.11, "DD-r²SCAN": 0.19, "HISS": 0.09, "r²SCAN": 0.1}, "doubts_on_the_cross_section": "In HSE06 the capture releases over three times its relaxation energy, where one vibration gives far too little, and other routes usually take over.", "direct_multiphonon_cross_section_at_300_K_cm²": {"HSE06": 1.8e-14, "HISS": 2e-14, "r²SCAN": 1.9e-14}, "its_range_among_the_hybrids_in_decades": 0.0, "in_HSE06": {"coupling_eV_per_u½Å": 0.035, "coupling_taken_at": "Bi_Si–Ni_i(+1)", "Sommerfeld_factor_at_300_K": 7.4, "coefficient_at_300_K_cm³_per_s": 3.7e-07, "cross_section_cm²": {"150 K": 2.2e-14, "450 K": 1.8e-14}, "its_activation_energy_near_300_K_eV": 0.0}}, "hole_capture": {"reaction": "Bi_Si–Ni_i(0) + h⁺ → Bi_Si–Ni_i(+1)", "centre": "neutral", "energy_released_eV": {"HSE06": 1.05, "DD-r²SCAN": 0.99, "HISS": 1.35, "r²SCAN": 0.69}, "barrier_rests_on_an_extended_curve_in": "HSE06, DD-r²SCAN, HISS and r²SCAN", "barrier_on_the_curves_eV": {"HSE06": "over 2.5", "DD-r²SCAN": "over 2.5", "HISS": "over 2.5", "r²SCAN": 2.4}, "Marcus's_barrier_eV": {"HSE06": "over 2.5", "DD-r²SCAN": "over 2.5", "HISS": "over 2.5", "r²SCAN": "over 2.5"}, "emitted_light_eV": {"HSE06": 1.03, "DD-r²SCAN": 0.96, "HISS": 1.33, "r²SCAN": 0.67}, "its_width_at_0_K_eV": {"HSE06": 0.06, "DD-r²SCAN": 0.06, "HISS": 0.06, "r²SCAN": 0.05}, "absorbed_light_that_frees_the_carrier_eV": {"HSE06": 1.07, "DD-r²SCAN": 1.01, "HISS": 1.37, "r²SCAN": 0.71}, "doubts_on_the_cross_section": "In HSE06 the capture releases over three times its relaxation energy, where one vibration gives far too little, and other routes usually take over.", "direct_multiphonon_cross_section_at_300_K_cm²": {"HSE06": "under 1e-24", "DD-r²SCAN": "under 1e-24", "HISS": "under 1e-24", "r²SCAN": "under 1e-24"}, "in_HSE06": {"coupling_eV_per_u½Å": 0.0019, "coupling_taken_at": "Bi_Si–Ni_i(+1)", "Sommerfeld_factor_at_300_K": 1.0}}, "agreement_between_methods": {"the_level_lies": {"in the gap's upper half": "HSE06, DD-r²SCAN, HISS and r²SCAN"}, "the_lower_barrier_on_the_curves_is": {"the electron's": "HSE06, HISS and r²SCAN"}, "the_electron's_capture_is": {"inverted": "HSE06, DD-r²SCAN, HISS and r²SCAN"}, "the_hole's_capture_is": {"inverted": "HSE06, DD-r²SCAN, HISS and r²SCAN"}, "range_of_λ_among_the_hybrids_as_percent_of_its_mean": 20}, "atoms_in_HSE06": {"orbital_that_takes_the_carrier": "By Löwdin's projections at x = 0.5 and one k-point, which can make like atoms differ, it has 8% on Si6 (mostly p), 7% on Si7 (mostly p) and 6% on Bi1 (mostly s), and 23% on the half of the atoms that is furthest from the defect.", "bonds_and_near_distances_that_change_most_Å_from_+1_to_0": ["Si6–Bi1 2.602 → 2.632", "Ni1–Bi1 2.631 → 2.660", "Si7–Bi1 2.605 → 2.629", "Si3–Bi1 2.677 → 2.693", "Si2–Bi1 2.677 → 2.692", "Si9–Si6 2.339 → 2.328"], "columns": "atom | place at x = 0, in Å from the defect's middle | move to x = 1, in Å | moments at x = 0 and 1, in μB", "nearest_atoms": ["Bi1 | -0.23 -1.27 0.23 | -0.01 -0.02 0.01 | 0.00 0.03", "Ni1 | 0.23 1.27 -0.23 | -0.01 0.01 0.01 | 0.00 0.03", "Si1 | 1.18 3.08 -1.18 | 0.00 0.00 0.00 | 0.00 0.01", "Si2 | 1.27 0.38 1.71 | 0.00 0.01 0.00 | 0.00 0.03", "Si3 | -1.71 0.38 -1.27 | 0.01 0.01 0.00 | 0.00 0.03", "Si4 | -0.18 1.65 -2.56 | 0.00 0.00 0.00 | 0.00 0.01", "Si5 | 2.56 1.65 0.18 | 0.00 0.00 0.00 | 0.00 0.01", "Si6 | -1.78 -2.68 1.78 | -0.03 -0.03 0.03 | 0.00 0.07", "Si7 | 1.32 -2.67 -1.32 | 0.01 -0.02 -0.02 | 0.00 0.06", "Si8 | -1.56 2.96 1.56 | 0.00 0.00 0.00 | 0.00 0.01", "Si9 | -3.00 -3.91 0.21 | 0.00 0.00 0.00 | 0.00 0.01"]}, "curves_in_HSE06": {"columns": "x | Q in u½Å | the cell's energy in eV above its own minimum, of Bi_Si–Ni_i(+1) | of Bi_Si–Ni_i(0). Brackets mark a point that the curve leaves out, as one charge's electrons are changing their state there or before it, and a dash one that wasn't obtained.", "points": ["-9.91 | -5.08 | 2.619 | –", "-7.45 | -3.82 | 1.417 | –", "-5.03 | -2.58 | 0.618 | (0.743)", "-2.52 | -1.29 | 0.148 | 0.239", "0.00 | 0.00 | 0.000 | 0.018", "0.25 | 0.13 | 0.001 | 0.010", "0.50 | 0.26 | 0.006 | 0.005", "0.75 | 0.38 | 0.012 | 0.001", "1.00 | 0.51 | 0.022 | 0.000", "3.77 | 1.93 | 0.294 | 0.131", "6.97 | 3.57 | 0.944 | 0.581", "10.43 | 5.34 | 1.980 | 1.380", "14.22 | 7.29 | (3.433) | 2.581"]}, "host_crystal": {"primitive_cell_Å": ["0.0000 2.7221 -2.7221", "-2.7221 -2.7221 0.0000", "0.0000 2.7221 2.7221"], "supercell_matrix": [[-3, -6, -3], [-3, 0, 3], [-3, 0, -3]], "nearest_image_Å": 16.3, "means_over_directions_in_HSE06": {"optical_permittivity": 11.22, "static_permittivity": 11.2}, "masses_of_one_band_and_valley_in_HSE06": {"electron": {"density_of_states": 0.32, "harmonic_mean": 0.26}, "hole": {"density_of_states": 0.57, "harmonic_mean": 0.22}}}, "notes_on_the_results": {"notes_with_values_in_HSE06_unless_they_name_another_method": ["In the search for starts this pair at +1 and 0 lay above its separated parts at every Fermi level, so there it isn't bound, and would last only while they can't move.", "In HISS and r²SCAN the carrier's orbital reaches across much of the cell, so its values may depend on the cell's size."]}, "run_times": ["HSE06 relaxation and search for lower electronic states in our DFT code, 3 runs (217 atoms): 36 to 44 s each on one H100.", "HSE06 in our DFT code: both charges' relaxations, the points of both curves, and the searches for lower electronic states (217 atoms): 334 s on one H100.", "HSE06 relaxation of the perfect supercell, and band edges in the primitive cell, in our DFT code (216 atoms): 15 s on one H200.", "HSE06 electron–phonon couplings with the band edges in our DFT code (217 atoms): 331 s on one H100.", "DD-r²SCAN in our DFT code: both charges' relaxations, the points of both curves, and the searches for lower electronic states (217 atoms): 718 s on one H100.", "DD-r²SCAN relaxation of the perfect supercell, and band edges in the primitive cell, in our DFT code (216 atoms): 21 s on one H100.", "HISS in our DFT code: both charges' relaxations, the points of both curves, and the searches for lower electronic states (217 atoms): 386 s on one H100.", "HISS relaxation of the perfect supercell, and band edges in the primitive cell, in our DFT code (216 atoms): 27 s on one H200.", "r²SCAN in our DFT code: both charges' relaxations, the points of both curves, and the searches for lower electronic states (217 atoms): 3,882 s on 32 vCPUs (AMD EPYC 9755).", "r²SCAN relaxation of the perfect supercell, and band edges in the primitive cell, in our DFT code (216 atoms): 62 s on 32 vCPUs (AMD EPYC)."]}